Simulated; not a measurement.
{"material": "GaN with Fe on 8.33% of the cation sites, stress-free", "series": ["GaN with 4 X on cation sites, in a cell of 48 formula units, stress-free: the element X changes", "GaN with n Fe on cation sites, in a cell of 48 formula units, stress-free: the number n changes"], "method": "Plane-wave PAW DFT in our DFT code, with static nuclei, in a neutral periodic cell of 48 formula units, Ga44Fe4N48. Structures were searched with the learned potential PET-MAD, which also proposed the steps, and relaxed on r²SCAN+rVV10's forces at the k-point (¼, ¼, ¼). Values in r²SCAN, PBEsol and LDA are each relaxed again in that functional, on its own lattice, and HSE06's are single points on the r²SCAN+rVV10 structures. Energies, gaps and charges are taken on four k-points that include Γ, after a search for lower electronic states, which also tries spin in the main method, and in the others if the gap is narrow. A gap is between the last filled and the first empty level there, a defect's included. The smooth cutoff is centred at 570 eV, or 510 eV in HSE06. The cell's size and c/a are free, and it keeps its hexagonal or cubic shape. The cations are in one fixed quasi-random arrangement. The moments of Fe start high and parallel, and there is no Hubbard U. The search for lower states seldom changes that order, though opposed moments can lie lower, and by unlike amounts in different structures. Coordinations are Hoppe's effective ones, with their weighted bond lengths. The layered structure is the wurtzite's own cell, relaxed with each column's mean buckling held at zero, so it needn't be a minimum. Rock salt and zinc blende have a quasi-random arrangement of their own. Two cells' levels are lined up by the mean electrostatic potential at their N atoms. There is no vibrational, surface or interface energy.", "known_errors": ["The checks against measurements give mean differences, for r²SCAN+rVV10 unless another method is named. Our marks were set beforehand. A value's is in brackets, and changes between compositions or stresses have to be within 50% of their size, with 80% going the right way.", "The lattice constant a, against AlScN and GaScN films: 0.8% off on 13 values (mark 1%); the changes are 31% off; 9 of 9 go the right way. This met our marks.", "The ratio c/a, against AlScN, AlBN, GaScN and ZnMgO films: 0.9% off on 20 values (mark 1.5%); the changes are 33% off; 12 of 12 go the right way. This met our marks.", "The HSE06 gap, against AlScN, AlBN, AlYN and ZnMgO films: 12% off on 13 values (mark 10%); the changes are 39% off; 7 of 8 go the right way. This missed our marks.", "The dopant's share past which rock salt is lower than wurtzite, against where it first appears in films: 33% off on 4 values (mark 25%). This missed our marks. It's 49% against 35 to 40% in AlScN, 37% against 58% in ZnMgO, and 19% against 30% in AlCrN.", "Other dopants weren't checked, nor the effects of vacancies or strain.", "VASP's r²SCAN+rVV10 differs by 1% on 7 energies (of 339 meV per formula unit on average).", "In undoped crystals, on 33 energies (of 350 meV per formula unit on average), the differences from the RPA are 3% for r²SCAN+rVV10, 5% for r²SCAN, 9% for PBEsol, 6% for LDA and 4% for HSE06.", "A doped cell's stress-free phases are searched twice, the second time harder. So a lower form may remain.", "Another quasi-random arrangement of the dopants changed 36 energies between phases by 5% on average, and 27 meV per formula unit at most."], "doubts": ["Some of these results are doubtful; see the notes after them."], "energy_over_the_wurtzite_phase_meV_per_formula_unit": {"layered hexagonal (held flat)": {"r²SCAN+rVV10": 449.5, "r²SCAN": 455.6, "PBEsol": 423.8, "LDA": 439.5, "HSE06": 453.3, "methods_agree_on_the_sign": "yes"}, "rock salt": {"r²SCAN+rVV10": 823.8, "r²SCAN": 879.1, "PBEsol": 775.8, "LDA": 751.5, "HSE06": 886.4, "methods_agree_on_the_sign": "yes"}, "zinc blende": {"r²SCAN+rVV10": 15.0, "r²SCAN": 15.4, "PBEsol": 12.5, "LDA": 8.5, "HSE06": 20.7, "methods_agree_on_the_sign": "yes"}}, "lowest_of_these": {"r²SCAN+rVV10": "wurtzite", "r²SCAN": "wurtzite", "PBEsol": "wurtzite", "LDA": "wurtzite", "HSE06": "wurtzite"}, "changes": {"from": "GaN, stress-free", "the layered hexagonal (held flat) phase's energy over the wurtzite phase's, in meV per formula unit": {"r²SCAN+rVV10": -40.7, "r²SCAN": -39.8, "PBEsol": -44.3, "LDA": -47.5, "HSE06": -36.4, "methods_agree_on_the_sign": "yes"}, "the rock salt phase's energy over the wurtzite phase's, in meV per formula unit": {"r²SCAN+rVV10": -67.5, "r²SCAN": -68.0, "PBEsol": -84.7, "LDA": -129.1, "HSE06": -68.7, "methods_agree_on_the_sign": "yes"}, "the zinc blende phase's energy over the wurtzite phase's, in meV per formula unit": {"r²SCAN+rVV10": 1.3, "r²SCAN": 1.4, "PBEsol": 0.9, "LDA": -2.3, "HSE06": 1.8, "methods_agree_on_the_sign": "too close to tell"}, "the wurtzite phase's gap, in eV": {"r²SCAN+rVV10": -0.95, "r²SCAN": -0.94, "PBEsol": -1.38, "LDA": -1.86, "HSE06": -0.41, "methods_agree_on_the_sign": "yes"}, "the wurtzite phase's last filled and first empty levels, in eV": {"HSE06": [0.29, -0.13]}}, "phases": {"wurtzite": {"search": "PET-MAD relaxed 51 starts, of which 51 kept this phase, and r²SCAN+rVV10 refined 2.", "r²SCAN+rVV10": {"a_A": 3.181, "c_A": 5.178, "c_over_a": 1.628, "mean_u": 0.3768, "least_and_most_buckling_of_a_column_A": [0.62, 0.64], "volume_per_cation_site_A3": 22.69, "by_element": {"Ga": {"coordination": 4.0, "bond_A": 1.944, "bader_charge_e": 1.67}, "Fe": {"coordination": 4.0, "bond_A": 1.964, "bader_charge_e": 1.54}, "N": {"coordination": 4.0, "bond_A": 1.946, "bader_charge_e": -1.66}}, "moment_muB": 20.0}, "r²SCAN": {"a_A": 3.188, "c_A": 5.188}, "PBEsol": {"a_A": 3.185, "c_A": 5.186}, "LDA": {"a_A": 3.155, "c_A": 5.142}, "gap_eV": {"r²SCAN+rVV10": 1.42, "r²SCAN": 1.42, "PBEsol": 0.51, "LDA": 0.27, "HSE06": 2.85}}, "layered hexagonal (held flat)": {"r²SCAN+rVV10": {"a_A": 3.311, "c_A": 4.674, "c_over_a": 1.412, "mean_u": 0.5, "least_and_most_buckling_of_a_column_A": [0.0, 0.0], "volume_per_cation_site_A3": 22.2, "by_element": {"Ga": {"coordination": 3.6, "bond_A": 1.941, "bader_charge_e": 1.71}, "Fe": {"coordination": 3.6, "bond_A": 1.971, "bader_charge_e": 1.54}, "N": {"coordination": 3.6, "bond_A": 1.943, "bader_charge_e": -1.69}}, "moment_muB": 20.0}, "r²SCAN": {"a_A": 3.312, "c_A": 4.716}, "PBEsol": {"a_A": 3.314, "c_A": 4.701}, "LDA": {"a_A": 3.285, "c_A": 4.651}, "gap_eV": {"r²SCAN+rVV10": 1.2, "r²SCAN": 1.2, "PBEsol": 0.58, "LDA": 0.37, "HSE06": 2.29}, "last_filled_and_first_empty_levels'_shifts_from_the_wurtzite_phase_eV": {"HSE06": [0.35, -0.21]}}, "rock salt": {"search": "PET-MAD relaxed 51 starts, of which 51 kept this phase, and r²SCAN+rVV10 refined 2.", "r²SCAN+rVV10": {"a_A": 4.215, "volume_per_cation_site_A3": 18.72, "by_element": {"Ga": {"coordination": 6.0, "bond_A": 2.105, "bader_charge_e": 1.76}, "Fe": {"coordination": 6.0, "bond_A": 2.133, "bader_charge_e": 1.62}, "N": {"coordination": 6.0, "bond_A": 2.107, "bader_charge_e": -1.75}}, "moment_muB": 20.0}, "r²SCAN": {"a_A": 4.224}, "PBEsol": {"a_A": 4.22}, "LDA": {"a_A": 4.17}, "gap_eV": {"r²SCAN+rVV10": 0.56, "r²SCAN": 0.57, "PBEsol": 0.0, "LDA": 0.0, "HSE06": 1.84}, "last_filled_and_first_empty_levels'_shifts_from_the_wurtzite_phase_eV": {"HSE06": [0.15, -0.86]}}, "zinc blende": {"search": "PET-MAD relaxed 51 starts, of which 51 kept this phase, and r²SCAN+rVV10 refined 2.", "r²SCAN+rVV10": {"a_A": 4.494, "volume_per_cation_site_A3": 22.69, "by_element": {"Ga": {"coordination": 4.0, "bond_A": 1.944, "bader_charge_e": 1.65}, "Fe": {"coordination": 4.0, "bond_A": 1.963, "bader_charge_e": 1.53}, "N": {"coordination": 4.0, "bond_A": 1.946, "bader_charge_e": -1.64}}, "moment_muB": 20.0}, "r²SCAN": {"a_A": 4.504}, "PBEsol": {"a_A": 4.5}, "LDA": {"a_A": 4.455}, "gap_eV": {"r²SCAN+rVV10": 1.09, "r²SCAN": 1.1, "PBEsol": 0.22, "LDA": 0.2, "HSE06": 2.45}, "last_filled_and_first_empty_levels'_shifts_from_the_wurtzite_phase_eV": {"HSE06": [0.08, -0.32]}}}, "r²SCAN+rVV10_structure_of_the_wurtzite_phase": {"cell_A": [[9.544, 0.0, 0.0], [0.0, 11.02, 0.0], [0.0, 0.0, 10.355]], "fractional_positions": {"Ga": "0.9999 0.0001 0.0002; 0.1665 0.2499 0.0000; 0.0002 0.1667 0.2502; 0.1663 0.4166 0.2496; 0.9997 0.0001 0.5003; 0.1663 0.2500 0.5002; 0.0000 0.1667 0.7501; 0.1661 0.4167 0.7504; 0.9999 0.5001 0.0001; 0.1664 0.7500 0.0002; 0.0000 0.6666 0.2503; 0.1663 0.9165 0.2497; 0.9997 0.5000 0.5004; 0.1663 0.7499 0.5002; 0.9999 0.6665 0.7500; 0.1660 0.9166 0.7504; 0.3333 0.9999 0.9998; 0.5001 0.2497 0.0000; 0.3329 0.1667 0.2497; 0.5000 0.4163 0.2493; 0.5004 0.2494 0.4997; 0.3330 0.1667 0.7502; 0.3331 0.5001 0.9996; 0.4999 0.7501 0.9996; 0.3331 0.6669 0.2496; 0.5001 0.9170 0.2499; 0.5001 0.7502 0.5003; 0.3328 0.6674 0.7503; 0.5002 0.9168 0.7501; 0.6668 0.0000 0.0001; 0.8334 0.2500 0.0002; 0.6669 0.1667 0.2500; 0.8337 0.4164 0.2502; 0.6671 0.0000 0.5003; 0.8334 0.2500 0.5000; 0.6671 0.1663 0.7502; 0.8337 0.4163 0.7503; 0.6669 0.5000 0.9997; 0.8336 0.7502 0.9998; 0.8335 0.9171 0.2503; 0.6675 0.4999 0.4999; 0.8336 0.7503 0.5002; 0.6668 0.6670 0.7498; 0.8335 0.9167 0.7503", "Fe": "0.3332 0.9999 0.5000; 0.5006 0.4163 0.7492; 0.3336 0.4998 0.4989; 0.6666 0.6668 0.2499", "N": "0.0001 0.0005 0.1885; 0.1665 0.2500 0.1882; 0.9998 0.1664 0.4386; 0.1647 0.4161 0.4376; 0.9999 0.0002 0.6886; 0.1666 0.2501 0.6885; 0.9999 0.1667 0.9384; 0.1662 0.4166 0.9388; 0.9999 0.5001 0.1883; 0.1664 0.7498 0.1884; 0.9997 0.6664 0.4386; 0.1648 0.9161 0.4378; 0.9997 0.4998 0.6886; 0.1661 0.7504 0.6885; 0.9999 0.6665 0.9383; 0.1663 0.9166 0.9388; 0.3330 0.0001 0.1883; 0.4999 0.2493 0.1884; 0.3330 0.1683 0.4377; 0.5021 0.4159 0.4378; 0.3330 0.9997 0.6897; 0.5002 0.2480 0.6878; 0.3332 0.1667 0.9386; 0.5000 0.4165 0.9393; 0.3333 0.5000 0.1884; 0.4985 0.7509 0.1876; 0.3333 0.6684 0.4377; 0.5018 0.9162 0.4379; 0.3308 0.5014 0.6897; 0.4999 0.7502 0.6887; 0.3330 0.6669 0.9386; 0.5002 0.9168 0.9385; 0.6669 0.0001 0.1884; 0.8336 0.2498 0.1885; 0.6671 0.1663 0.4383; 0.8335 0.4164 0.4384; 0.6670 0.9997 0.6886; 0.8334 0.2499 0.6884; 0.6667 0.1666 0.9385; 0.8335 0.4165 0.9385; 0.6670 0.4985 0.1879; 0.8349 0.7510 0.1879; 0.6669 0.6667 0.4396; 0.8334 0.9167 0.4385; 0.6686 0.5007 0.6881; 0.8337 0.7504 0.6887; 0.6667 0.6667 0.9383; 0.8333 0.9168 0.9385"}}, "notes_on_the_results": {"doubts": ["The search for electronic states lowered the rock salt phase by 0.03 eV a cell in PBEsol and 0.21 eV a cell in LDA. The lower energy is used, but the atoms weren't relaxed again in that state.", "In the rock salt phase our DFT code warned of unconfirmed_state.", "The cell's net moment differs between the rock salt phase and the wurtzite phase, at 12 against 20 μB in PBEsol and 5 against 20 μB in LDA, so the energy between them includes a change of spins.", "In the zinc blende phase our DFT code warned of lower_energy_magnetic_state.", "The cell's net moment differs between the zinc blende phase and the wurtzite phase, at 18 against 20 μB in LDA, so the energy between them includes a change of spins."]}, "run_times": ["one phase's search with PET-MAD, and its r²SCAN+rVV10 relaxations in our DFT code, 6 runs (96 atoms): 125 to 231 s each on 8 vCPUs (AMD EPYC, AMD EPYC 9755, Intel Xeon).", "one route's r²SCAN+rVV10 relaxations and elastic bands in our DFT code, with starts and steps from PET-MAD (96 atoms): 1,414 s on 8 vCPUs (AMD EPYC 9755).", "r²SCAN+rVV10 single points in our DFT code, with a search for lower electronic states and Bader charges (96 atoms): 2,183 s on 8 vCPUs (AMD EPYC 9755).", "the phases, bands and saddle relaxed again in r²SCAN, in our DFT code, with steps from PET-MAD (96 atoms): 1,092 s on 8 vCPUs (AMD EPYC 9755).", "r²SCAN single points in our DFT code, with a search for lower electronic states (96 atoms): 2,185 s on 8 vCPUs (AMD EPYC 9755).", "the phases, bands and saddle relaxed again in PBEsol, in our DFT code, with steps from PET-MAD (96 atoms): 1,204 s on 8 vCPUs (AMD EPYC 9755).", "PBEsol single points in our DFT code, with a search for lower electronic states (96 atoms): 1,446 s on 8 vCPUs (AMD EPYC 9755).", "the phases, bands and saddle relaxed again in LDA, in our DFT code, with steps from PET-MAD (96 atoms): 1,216 s on 8 vCPUs (AMD EPYC 9755).", "LDA single points in our DFT code, with a search for lower electronic states (96 atoms): 1,003 s on 8 vCPUs (AMD EPYC 9755).", "HSE06 single points in our DFT code, with a search for lower electronic states (96 atoms): 111 s on one H100."]}